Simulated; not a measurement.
{"film": "amorphous In–Ga–Zn oxide (In:Ga:Zn = 1:4:1)", "defect": "one added H", "method": "Plane-wave PAW DFT in VASP 6.6.1, with the potentials In_d, Ga_d_GW, Zn, O and H, at 450 eV, in a periodic amorphous cell of about 72 metal atoms, made self-consistent at the one k-point (¼, ¼, ¼). Each run begins with a rough one in PBEsol, which in a charged cell gives a BRMIX warning, as it starts from neutral atoms. Every run is a single point at a structure that r²SCAN relaxed in our DFT code, in a cell that a learned potential had quenched. A defect's structure is a minimum from a search about one site. It needn't be the lowest there, nor its charge the stable one. The cell has one defect for about 100 O, and a uniform background cancels any charge. Its O are matched to the perfect film's by the least movement, which also names any vacant site, and a distance from the defect is from the nearest of that site and its H. r²SCAN and LAK are meta-GGAs, and HSE06 is a screened hybrid. A shift is a core electron's binding energy, as XPS sees it, less its element's mean in the perfect cell. An initial-state shift has no hole, and is that of the depth of r²SCAN's 1s level, for the metals too. A shift with the hole comes from the cost in total energy of taking an electron from one atom's O 1s, In 3d, Ga 2p or Zn 2p shell and out of the cell, while the valence electrons relax, without spin, and the atoms and the other core electrons are held. That cost less the 1s level's depth is set against its mean over eight O, or two atoms of that metal, drawn at random from the perfect cell, and the difference is added to the initial-state shift. A defect's cell is aligned with the perfect one on the levels of the half of the atoms that lie furthest from the defect. The atoms described are any hydroxyl's O, the nearest metal to any H on metal and, where electrons are trapped, the nearby metal or pair of metals whose spheres gain most s electrons in r²SCAN. Beside an H, those must also match the metals that hold the electrons in our DFT code. If that leaves no O or no metal, the most changed one is added, which is that within 4 Å whose 1s level the defect moves most, up or down. In, Ga and Zn count as bonded to O within 2.65, 2.35 and 2.5 Å, and to H within 2.45, 2.2 and 2.25, and H to O within 1.3.", "film's_making": "The film is modelled by 8 cubic, periodic and stoichiometric cells of 174 atoms, with no surface and no hydrogen of their own. A learned potential cooled each from a melt, at 10 K/ps from 1,900 to 700 K, at no pressure. r²SCAN relaxed the cells to zero pressure, though a cube keeps a shear stress of about 1 GPa, and aged them: it put a vacancy (neutral, and +2) or a proton at each O, or a hydride beside each metal atom, relaxed, undid that and relaxed again, and kept any form that was over 0.04 eV lower with no O–O or metal–metal bond. A wider search can still find lower ones. A sputtered or ALD film isn't made so, and its structure may differ.", "known_errors": "An initial-state shift can have the wrong sign beside a defect: in our first 450 or so defects, r²SCAN's hole added 0.4 to 1.0 eV at a hydroxyl, and took 0.3 to 1.0 eV from a metal with trapped electrons, 0.2 ± 0.1 from a hydride's metal and 0.1 ± 0.2 from an O beside a vacancy. Beside a charged defect that was alone, with no free carriers, the shifts would be roughly 0.2 eV higher for each positive charge and lower for each negative one, which can be 100% of them, and that isn't added. The few drawn atoms leave the zero of the shifts with a hole unsure by about 0.04 eV, or 8% of a shift of 0.5 eV. In five defects' cells, a cutoff of 600 eV or four k-points moved r²SCAN's shifts by at most 0.01 eV, or 2% of their mean size. Between gases, such shifts were within about 5% of those of PySCF with all electrons, though each metal had only two or three gases. No larger cell was tried, and no second code has repeated a film.", "lab_check": "Against hydroxyls' measured O 1s shifts in eight crystalline hydroxides and oxyhydroxides, r²SCAN's were 14% (0.16 eV) off on average, mostly too small, which passes our bar of 25%. LAK's and HSE06's were 12% off. In amorphous InGaZnO₄, ZnGa₂O₄ and ZnAl₂O₄, seven separations of O 1s from a metal's line, less the same in that metal's own oxide, were 92% (0.23 eV) off in r²SCAN, which misses that bar, though the sources themselves scatter by 0.1 to 0.3 eV. The shifts of metal–metal bonds in GaSe and InSe had the right sign and were 33% too small, but are too few for a test. No shift at a vacancy or a hydride was checked.", "series": "XPS shifts: added H atoms in amorphous In–Ga–Zn oxide (In:Ga:Zn = 1:4:1)", "cell": {"name": "cell 8, site 82", "atoms_with_no_defect": "In12 Ga48 Zn12 O102", "side_Å": 12.8, "film's_density_g/cm³": 5.53}, "charge": "−1", "hydrogen_is": "a hydroxyl", "atoms_within_4_Å_of_the_defect_or_described_below,_by_their_numbers_in_this_cell,_xyz_in_Å": "H 174: 0.00 0.00 0.00; O 106: -0.67 -0.22 -0.69; O 93: 1.14 -0.19 1.51; Ga 25: 0.71 -1.95 1.16; Ga 26: -2.00 1.34 -0.62; Ga 46: -2.07 -1.56 -0.08; O 82: 1.40 2.32 0.19; O 137: 1.42 -2.42 -0.46; O 76: -1.14 -2.24 1.45; O 173: -2.80 0.10 0.74; O 84: -0.87 1.98 -2.08; Ga 33: -0.03 2.71 1.37; In 2: -0.12 0.13 -3.09; Zn 69: 2.63 -1.21 -1.49; O 136: -1.72 2.69 0.64; O 90: -1.11 1.20 2.85; O 108: 2.03 0.42 -2.55; Ga 16: 2.34 1.90 -1.44; O 121: 3.42 0.20 -0.25; Ga 37: 0.56 0.43 3.39; Ga 35: 3.04 -0.06 1.83; O 111: -1.41 -3.09 -1.04; O 166: -2.06 -0.56 -2.93; Zn 66: 0.21 -3.12 -2.01; Ga 38: -2.87 0.69 2.49; O 75: 0.62 -1.88 -3.34; O 128: 1.06 2.45 2.84; In 6: -0.48 -0.07 -5.92", "about_this_form": ["Its H is bonded as at charge +1, and metals nearby trap the two further electrons. Except in Ga-rich films with no In, such forms nearly always lie over their site's form at +1 in HSE06, even with the Fermi level at the conduction edge."], "atoms": [{"line": "O 1s of atom 106", "is": "a hydroxyl's O", "neighbours_(and_how_many_O_each_metal_has)": "Ga at 2.03 Å (5 O), Ga at 2.06 Å (5 O), In at 2.49 Å (5 O); H at 0.983 Å", "from_the_defect_Å": 0.98, "in_the_perfect_film": "Ga at 1.87 Å (5 O), Ga at 1.92 Å (5 O), In at 2.10 Å (5 O)", "moved_from_there_Å": 0.4, "initial-state_shift_in_r²SCAN_eV": 0.85, "of_which_the_change_from_the_perfect_film_eV": 1.11, "shift_with_the_hole_eV": {"r²SCAN": 1.31, "LAK": 1.45, "HSE06": 1.32}}, {"line": "In 3d of atom 6", "is": "a metal with a share of the trapped electrons", "neighbours": "O at 2.14, 2.21 and 2.22 Å; nearest metal In at 2.86 Å", "from_the_defect_Å": 5.94, "in_the_perfect_film": "O at 2.05, 2.07, 2.10 and 2.11 Å; nearest metal Ga at 3.27 Å", "moved_from_there_Å": 0.48, "s_electrons_gained_in_r²SCAN": 0.21, "initial-state_shift_in_r²SCAN_eV": 0.36, "of_which_the_change_from_the_perfect_film_eV": -0.31, "shift_with_the_hole_eV": {"r²SCAN": -0.18, "LAK": -0.16, "HSE06": -0.19}}], "other_atoms_within_4_Å": {"columns": "the atom (and its neighbours), its distance from the defect in Å, its initial-state shift in r²SCAN, and the change in that from the perfect film, in eV", "rows": ["O 93 (Ga3) 1.90 0.11 0.03", "Ga 25 (4 O) 2.37 0.04 -0.04", "Ga 26 (5 O) 2.49 -0.06 0.39", "Ga 46 (5 O) 2.59 -0.06 0.34", "O 82 (Ga3) 2.72 0.13 0.47", "O 137 (GaZn3) 2.85 -0.03 -0.17", "O 76 (Ga3) 2.90 0.67 0.03", "O 173 (Ga3Zn) 2.90 -0.43 0.02", "O 84 (InGa2) 3.00 -0.14 0.28", "Ga 33 (4 O) 3.04 0.30 0.24", "In 2 (5 O) 3.10 0.00 0.13", "Zn 69 (4 O) 3.25 0.18 -0.14", "O 136 (Ga3) 3.25 0.02 0.13", "O 90 (Ga2Zn) 3.29 -0.24 0.42", "O 108 (In2GaZn) 3.29 0.49 0.19", "Ga 16 (5 O, was 6 O) 3.35 0.35 0.36", "O 121 (Ga3Zn, was Ga2Zn) 3.43 -0.03 0.28", "Ga 37 (6 O) 3.46 -0.10 -0.05", "Ga 35 (5 O, was 4 O) 3.55 -0.17 -0.02", "O 111 (Ga2Zn) 3.56 -0.29 0.05", "O 166 (InGaZn, was In2Ga) 3.62 -1.14 -1.34", "Zn 66 (4 O) 3.72 -0.28 -0.05", "Ga 38 (4 O) 3.86 0.01 0.17", "O 75 (InGaZn) 3.89 -0.38 -0.20", "O 128 (Ga3) 3.90 -0.22 -0.06"]}, "initial-state_shifts_in_r²SCAN_of_the_cell's_101_O_other_than_a_hydroxyl's": {"mean_change_from_the_perfect_film_of_the_14_within_4_Å_eV": 0.01, "greatest_eV": {"here": 0.84, "at_the_same_sites_in_the_perfect_film": 0.79}, "number_over_+0.8_eV": {"here": 1, "at_the_same_sites_in_the_perfect_film": 0}}, "rough_addition_to_the_shifts_beside_the_defect_if_it_were_alone,_with_no_background_or_free_carriers,_as_a_point_charge_in_the_film's_calculated_static_permittivity_eV": -0.23, "mean_seconds_for_one_hole_on_16_vCPUs,_with_the_last_two_starting_from_r²SCAN's_orbitals": {"the start in PBEsol": 356, "r²SCAN": 516, "LAK": 532, "HSE06": 3036}, "run_times": ["r²SCAN ground state, with core levels and field gradients, in VASP, 2 runs (174 to 175 atoms): 638 to 799 s each on 16 vCPUs (AMD EPYC, Intel Xeon).", "single points with a core hole in r²SCAN, then LAK, then HSE06, in VASP, 2 runs (175 atoms): 4,253 to 4,632 s each on 16 vCPUs (AMD EPYC, Intel Xeon).", "LAK ground state, with core levels and field gradients, in VASP (175 atoms): 1,130 s on 16 vCPUs (AMD EPYC).", "HSE06 ground state, with core levels and field gradients, in VASP (175 atoms): 3,125 s on 16 vCPUs (Intel Xeon)."]}